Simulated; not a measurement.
{"material": "amorphous Ge₃₉As₂₂Te₃₉", "nominal_atomic_percent": {"As": 22.0, "Ge": 39.0, "Te": 39.0}, "how_its_cells_were_made": "A learned potential (a NEP) cooled 6 melts of about 100 atoms (starting temperature 1200 K) at 0.7 K/ps, under 0.3 GPa, and another, PET-MAD, annealed them. VASP, in r²SCAN+rVV10 without spin, then relaxed each glass's atoms and volume at 0 K. The melts were cooled under a load, which was chosen to bring six trial glasses near their measured densities. So fast a quench leaves more disorder than a real glass has, and the composition may really crystallise or unmix.", "cell": "Number 5 of 6. One cell's values scatter about the glass's.", "atoms_in_the_cell": {"As": 22, "Ge": 39, "Te": 39}, "structure": {"method": "A learned potential's quench, last relaxed in r²SCAN+rVV10 by our DFT code.", "cubic_cell_side_angstrom": 14.36, "positions_angstrom": {"As": [[4.78, 5.59, 13.99], [6.4, 2.06, 12.98], [9.95, 12.61, 10.41], [11.73, 1.07, 7.54], [2.48, 12.99, 4.29], [0.47, 12.62, 5.6], [13.38, 14.04, 8.77], [13.51, 14.16, 4.17], [14.01, 1.14, 10.7], [10.05, 7.41, 1.38], [13.08, 5.42, 6.58], [10.91, 11.13, 2.49], [0.14, 2.21, 5.9], [3.07, 1.28, 2.93], [8.53, 8.51, 3.04], [0.17, 10.0, 3.48], [9.21, 7.8, 5.34], [5.47, 7.54, 12.67], [3.62, 7.39, 11.07], [4.55, 3.04, 1.99], [14.19, 9.49, 7.26], [11.62, 7.85, 5.1]], "Ge": [[9.86, 1.23, 12.53], [3.75, 9.49, 9.61], [5.17, 3.99, 8.02], [10.54, 5.35, 12.27], [9.82, 0.15, 8.8], [2.34, 2.62, 4.87], [8.88, 5.36, 5.34], [0.8, 0.19, 7.16], [5.58, 4.17, 12.12], [11.62, 13.84, 5.65], [11.96, 11.51, 6.52], [11.58, 9.33, 0.98], [12.16, 10.2, 4.38], [1.2, 9.34, 9.38], [0.43, 6.27, 4.92], [12.46, 13.09, 2.18], [12.88, 3.15, 13.69], [3.61, 0.97, 10.21], [8.1, 13.01, 5.46], [11.49, 6.45, 3.08], [2.9, 10.73, 14.02], [1.15, 1.37, 1.34], [3.18, 0.32, 7.86], [14.0, 8.7, 1.42], [4.83, 9.18, 0.08], [7.6, 3.62, 9.13], [11.7, 11.05, 9.12], [8.34, 8.69, 12.99], [4.39, 1.72, 14.32], [13.26, 7.39, 8.1], [9.35, 2.11, 10.23], [6.65, 6.87, 2.75], [12.71, 8.47, 11.56], [2.02, 11.44, 2.35], [3.96, 11.49, 5.52], [6.83, 13.71, 1.82], [10.84, 0.58, 1.52], [1.11, 8.63, 5.36], [6.85, 9.91, 11.24]], "Te": [[10.16, 3.32, 14.11], [11.02, 8.28, 9.27], [4.87, 6.64, 8.8], [1.22, 8.59, 13.69], [7.59, 0.35, 7.4], [10.54, 4.13, 3.71], [13.36, 2.6, 2.02], [4.38, 11.17, 11.65], [6.02, 0.35, 11.04], [13.01, 5.85, 13.46], [4.52, 1.61, 6.03], [7.18, 10.35, 0.41], [12.23, 14.3, 12.32], [6.8, 8.93, 8.76], [0.35, 3.86, 7.95], [6.77, 1.87, 2.76], [6.36, 5.31, 4.85], [2.77, 5.19, 5.02], [1.69, 13.81, 11.22], [10.84, 10.16, 12.97], [4.06, 12.26, 8.0], [4.33, 7.95, 2.34], [3.63, 8.9, 5.91], [11.53, 3.61, 10.39], [1.98, 2.58, 13.55], [14.0, 6.13, 2.26], [7.59, 11.79, 9.55], [0.55, 6.8, 10.03], [9.35, 10.93, 6.37], [4.47, 13.54, 0.53], [7.18, 5.38, 0.66], [9.01, 13.67, 14.12], [13.88, 10.88, 10.83], [0.4, 13.05, 0.76], [9.66, 0.37, 4.01], [6.17, 11.8, 4.06], [3.62, 3.65, 10.28], [7.63, 5.39, 11.11], [9.6, 4.61, 7.69]]}}, "density": {"method": "The volume that VASP's r²SCAN+rVV10 gave after the learned potential's quench.", "known_error": "It was about 4% under the measured density in 32 chalcogenide glasses and films.", "g_per_cm3": 5.3}, "thermal_conductivity": {"method": "Calculated by the harmonic theory of Allen and Feldman, in r²SCAN+rVV10 without spin, by our plane-wave PAW DFT code. That relaxed the cell's atoms again at its volume, to 0.003 eV/Å, and found its force constants by perturbation theory, at 300 eV and Γ. They were interpolated to 4×4×4 wavevectors. The long-ranged forces of the Born charges are left out in this cell, where the filled and empty levels at that k-point, which may be a defect's, lie within 0.5 eV, and the levels there are smeared by 0.05 eV. A mode's diffusivity sums its couplings to the others by the heat flux, and we gave that sum's delta function a Gaussian's standard deviation of 0.37 meV, which is four spacings of the lower half of the modes. The modes have Bose–Einstein statistics, and the structure is frozen at every temperature. Anharmonicity, the long free paths of sound waves, any electrons' heat and a film's interfaces are left out.", "known_error": "It usually reads low, and it failed its check on changes. For about 35 chalcogenide glasses and films at room temperature, it gave a median of about 0.75 of the measured value, and 0.6 to 1.15 for eight in ten. Most bulk selenides read about 0.7, as did Ge₂Sb₂Te₅, the best-measured film, while one laboratory's films and two Te-rich glasses mostly read high. It followed the changes among bulk Ge–Ga–Se glasses, but among like tellurides it did worse than assuming none. Other temperatures are unchecked, and many such glasses soften or crystallise below 600 K.", "at_300_k_w_per_m_k": 0.158, "along_x_y_and_z_at_300_k_w_per_m_k": [0.158, 0.142, 0.175], "by_temperature_w_per_m_k": {"100 K": 0.145, "150 K": 0.153, "200 K": 0.156, "250 K": 0.158, "300 K": 0.158, "400 K": 0.159, "500 K": 0.16, "600 K": 0.16}}, "run_times": ["r²SCAN+rVV10 relaxation, perturbation theory and Allen–Feldman sums in our DFT code (100 atoms): 912 s on 16 vCPUs (AMD EPYC)."]}